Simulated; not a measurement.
{"formula": "NaLiSiAs2", "space_group": "C2/m", "property": "relaxed structure and formation energy", "method": {"name": "r²SCAN", "program": "dft", "known_error": "On compounds other than oxides and halides in our tests, it missed measured formation enthalpies by 0.06 eV per atom and volumes by 1.6% on average. Its competing phases and elements may have used any of our builds. Put on one zero, their energies agreed within 0.13 meV per atom in nine of ten, but about one magnetic run in fifty ended in another state."}, "notes": ["A learned potential took the relaxation's first steps, and DFT finished it. No distortion of lower symmetry was looked for, except any that an order of spins or orbitals brings, so the crystal may be unstable against one.", "The hull is built from a list of measured and predicted phases of these elements, in the same method. Most of those were relaxed by a learned potential and then loosely by DFT, which in a few left the potential's cell as it was.", "A label such as As1 counts that element's sites, in the structure's order.", "Our list of phases has no other structure of this formula, so none was compared."], "caution": "Some of these results are doubtful; see the notes after them.", "structure": {"cell": {"a": 13.546, "b": 3.872, "c": 9.863, "beta": 124.68}, "sites": [["Na", "4i", 0.2026, 0, 0.1379], ["Li", "4i", 0.3492, 0, 0.5848], ["Si", "4i", 0.0357, 0, 0.6803], ["As", "4i", 0.1554, 0, 0.5777], ["As", "4i", 0.4399, 0, 0.155]], "relaxed_in": "r²SCAN", "before_relaxation": {"source": "a calculated one from the Alexandria database", "space_group": "C2/m", "cell": {"a": 13.599, "b": 3.918, "c": 9.91, "beta": 124.07}, "sites": [["Na", "4i", 0.2037, 0, 0.1388], ["Li", "4i", 0.3491, 0, 0.5853], ["Si", "4i", 0.0347, 0, 0.6812], ["As", "4i", 0.1554, 0, 0.5772], ["As", "4i", 0.4426, 0, 0.1542]]}}, "values": {"formation_energy_eV_per_atom": -0.464, "energy_above_hull_meV_per_atom": 46, "cohesive_energy_eV_per_atom": 3.08, "band_gap_eV": 0.28, "gap_is_direct": false, "least_direct_gap_eV": 0.42, "density_g_per_cm3": 3.25, "volume_Å3_per_atom": 21.27, "magnetic_order": "none", "dimensions_of_bonding": 3, "is_polar": false, "nearest_neighbours_Å": {"Si–As": 2.35, "Li–As": 2.49, "Na–As": 3.03}, "neighbours": {"Na": "5 As (2 at 3.03, 2 at 3.08 and 1 at 3.12 Å) [distorted NaAs₅ square pyramid]", "Li": "4 As (2 at 2.49, 1 at 2.53 and 1 at 2.59 Å) and 2 Si at 2.88 Å [LiAs₄ tetrahedron, angles 102 to 125°]", "Si": "4 As (1 at 2.35, 1 at 2.38 and 2 at 2.43 Å) and 2 Li at 2.88 Å [SiAs₄ tetrahedron, angles 98 to 115°]", "As1": "2 Si at 2.35 and 2.38 Å, 3 Li (2 at 2.49 and 1 at 2.59 Å) and 2 Na at 3.03 Å", "As2": "2 Si at 2.43 Å, 1 Li at 2.53 Å and 3 Na (2 at 3.08 and 1 at 3.12 Å)"}, "shortest_distances_of_other_pairs_Å": {"Li–Li": 2.94, "Si–Si": 3.11, "Na–Si": 3.51, "Na–Li": 3.66, "Na–Na": 3.87}, "lowest_mixture_of_other_formulas": [{"formula": "Li2SiAs2", "space_group": "P2_12_12_1", "share_of_atoms": 0.5, "formation_energy_eV_per_atom": -0.541, "structure_is_from": "our own calculations"}, {"formula": "Na2SiAs2", "space_group": "Ibam", "share_of_atoms": 0.5, "formation_energy_eV_per_atom": -0.478, "structure_is_by_analogy": true}], "energy_above_that_mixture_meV_per_atom": 46}, "notes_on_the_results": {"notes": ["With a gap as narrow as this crystal's, r²SCAN can put the wrong valley lowest, as it does in Ge.", "Through its 5 As, Na shares edges with 4 Na, 1 Li and 3 Si, and corners with 7 Li and 4 Si. Through its 4 As, Li shares edges with 1 Na, 2 Li and 2 Si, and corners with 7 Na, 2 Li (Li–As–Li 102°) and 4 Si. Through its 4 As, Si shares edges with 3 Na, 2 Li and 1 Si, and corners with 4 Na, 4 Li and 2 Si (Si–As–Si 106°).", "The formation energy is relative to bcc Na, bcc Li, diamond Si and black As (not its usual form).", "No moments survive from a start with parallel spins.", "The band gap is indirect, from the zone-boundary point k = (1, 0, 0) to Γ. The least direct gap lies at the zone-boundary point k = (1, 0, 0). Here k is in the reciprocal axes of the conventional cell.", "In r²SCAN, a gap as narrow as this crystal's is often half the real one, or less."]}, "run_times": {"relaxation_and_ground_state": ["The learned potential PET-MAD, first guess at the structure, which DFT may not use (10 atoms): 13 s on 4 vCPUs (AMD EPYC).", "r²SCAN single point, 4 runs (10 atoms): from 7 s (81 k-points, light settings) to 19 s (200 k-points) on 4 vCPUs (Intel Xeon), summing to 56 s.", "r²SCAN relaxation (10 atoms, 108 k-points, 6 steps): 12 s on 16 vCPUs (Intel Xeon).", "r²SCAN single point with band energies (10 atoms, 108 k-points, bands at 168 k-points): 13 s on 16 vCPUs (Intel Xeon).", "r²SCAN single point with band energies, 5 runs (10 atoms, 108 k-points): from 12 s (bands at 10 k-points) to 15 s (bands at 20 k-points) on 4 vCPUs (Intel Xeon), summing to 68 s.", "Together these used 16 vCPU-minutes."]}}